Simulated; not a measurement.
{"formula": "Tl2FeP2O6", "space_group": "C2/m", "property": "relaxed structure and formation energy", "method": {"name": "r²SCAN+U (U = 2.5 eV on Fe)", "program": "our DFT code", "known_error": "On oxides and halides with a U in our tests, it missed measured formation enthalpies by 0.03 eV per atom and volumes by 1% on average. Its competing phases and elements may have used any of our builds. Put on one zero, their energies agreed within 0.13 meV per atom in nine of ten, but about one magnetic run in fifty ended in another state."}, "notes": ["A learned potential took the relaxation's first steps, and DFT finished it. No distortion of lower symmetry was looked for, except any that an order of spins or orbitals brings, so the crystal may be unstable against one.", "The values with spin–orbit coupling rest on a further run, with no atom moved and the spins started along c. All the others leave it out. In our tests on six compounds, our DFT code and VASP differed by 0.01 eV per atom on average in the coupling's effect on the formation energy.", "The hull is built from a list of measured and predicted phases of these elements, in the same method. Most of those were relaxed by a learned potential and then loosely by DFT, which in a few left the potential's cell as it was.", "The energies of the metals with a U, and of O₂, F₂ and Cl₂, each have a shift that is fitted to measured formation enthalpies.", "A label such as O1 counts that element's sites, in the structure's order.", "The formation energy is relative to hcp Tl, Fe's fitted energy, black P (measured enthalpies usually start from red P or else from white P, which lies higher) and O₂'s fitted energy.", "Our list of phases has no other structure of this formula, so none was compared.", "Its gap is called direct or indirect in the zone of the magnetic cell, which is twice as large as the crystal's primitive cell and folds its bands.", "In our tests on oxides, the gap in r²SCAN with a U missed measured ones by 0.5 eV on average, and was about as often too wide as too narrow.", "With spin–orbit coupling a gap in r²SCAN+U is usually too narrow, so it needn't be nearer the real one than the gap without.", "r²SCAN+U can choose the wrong magnetic order, or give one to a crystal that really has none."], "caution": "Some of these results are doubtful; see the notes after them.", "structure": {"cell": {"a": 9.759, "b": 5.788, "c": 6.461, "beta": 122.18}, "sites": [["Tl", "4i", 0.2243, 0, 0.6721], ["Fe", "2a", 0, 0, 0], ["P", "4i", 0.4292, 0, 0.2975], ["O", "4i", 0.2507, 0, 0.2235], ["O", "8j", 0.0246, 0.2791, 0.7819]], "relaxed_in": "r²SCAN+U (U = 2.5 eV on Fe)", "before_relaxation": {"source": "a calculated one from the Alexandria database", "space_group": "C2/m", "cell": {"a": 9.876, "b": 5.844, "c": 6.56, "beta": 122.08}, "sites": [["Tl", "4i", 0.2242, 0, 0.6715], ["Fe", "2a", 0, 0, 0], ["P", "4i", 0.4298, 0, 0.2984], ["O", "4i", 0.2518, 0, 0.224], ["O", "8j", 0.0234, 0.2791, 0.7795]]}}, "values": {"formation_energy_eV_per_atom": -1.865, "energy_above_hull_meV_per_atom": 50, "band_gap_eV": 3.32, "gap_is_direct": true, "least_direct_gap_eV": 3.32, "density_g_per_cm3": 6.69, "volume_Å3_per_atom": 14.04, "magnetic_order": "antiferromagnetic", "kind_of_order_is_decided_in_this_method": true, "net_moment_μB_per_formula_unit": 0.0, "formation_energy_with_spin_orbit_eV_per_atom": -1.832, "band_gap_with_spin_orbit_eV": 3.15, "dimensions_of_bonding": 3, "is_polar": false, "nearest_neighbours_Å": {"P–O": 1.53, "Fe–O": 2.08, "Tl–O": 2.9}, "neighbours": {"Tl": "12 O at 2.90 to 3.43 Å [distorted TlO₁₂ cuboctahedron]", "Fe": "6 O (2 at 2.08 and 4 at 2.24 Å) [FeO₆ octahedron]", "P": "3 O (2 at 1.53 and 1 at 1.54 Å) and 1 P at 2.21 Å", "O1": "1 P at 1.54 Å, 1 Fe at 2.08 Å (P–O–Fe 159°) and 4 Tl (2 at 2.95, 1 at 3.04 and 1 at 3.43 Å)", "O2": "1 P at 1.53 Å, 1 Fe at 2.24 Å (P–O–Fe 164°) and 4 Tl at 2.90 to 3.30 Å"}, "shortest_distances_of_other_pairs_Å": {"Tl–P": 3.28, "Tl–Fe": 3.68, "Tl–Tl": 3.71}, "lowest_mixture_of_other_formulas": [{"formula": "Fe2P2O7", "space_group": "P2_1/c", "share_of_atoms": 0.5, "formation_energy_eV_per_atom": -2.231, "structure_is_from": "the Materials Project"}, {"formula": "Tl3PO4", "space_group": "P6_3", "share_of_atoms": 0.455, "formation_energy_eV_per_atom": -1.754, "structure_is_from": "the Materials Project"}, {"formula": "TlP2", "space_group": "P2_1/c", "share_of_atoms": 0.023, "formation_energy_eV_per_atom": -0.07, "structure_is_by_analogy": true}, {"formula": "TlP5", "space_group": "Pmc2_1", "share_of_atoms": 0.023, "formation_energy_eV_per_atom": -0.062, "structure_is_from": "the Materials Project"}], "energy_above_that_mixture_meV_per_atom": 50}, "notes_on_the_results": {"notes": ["Through its 12 O, Tl shares faces with 6 Tl, 4 Fe and 1 P, edges with 3 P, and corners with 12 Tl and 3 P. Through its 6 O, Fe shares faces with 8 Tl, and corners with 6 P. Through its 3 O, P shares a face with 1 Tl, edges with 3 Tl, and corners with 3 Tl and 3 Fe.", "The relaxed crystal is itself among the listed phases, one from Alexandria.", "Occupations of the d shells' natural orbitals, out of 1 for each spin, with U = 2.5 eV on Fe: Fe, majority 1.00 × 3, 0.99 × 2 and minority 0.99, 0.09, 0.06, 0.03 × 2.", "The electrons with a U may settle in several states, and this is the lowest that a search found in this cell."]}, "run_times": {"relaxation_and_ground_state": ["The learned potential PET-OMat, first guess at the structure, which DFT may not use (11 atoms): 10 s on 4 vCPUs (Intel Xeon).", "Our DFT code, r²SCAN+U single point, 12 runs: from 6 s (11 atoms, 60 k-points, light settings) to 28 s (11 atoms, 60 k-points, spin-polarised) on 4 vCPUs, summing to 3.2 min.", "Our DFT code, r²SCAN+U single point, 2 runs (22 atoms, 32 k-points, spin-polarised, light settings): 6 to 9 s each on 16 vCPUs (AMD EPYC).", "Our DFT code, r²SCAN+U search for the lowest filling of the orbitals, 2 runs (spin-polarised, light settings): 11 s (22 atoms, 9 k-points) and 17 s (11 atoms, 16 k-points) on 4 vCPUs (AMD EPYC).", "Our DFT code, r²SCAN+U relaxation, 4 runs (spin-polarised): from 11 s (11 atoms, 288 k-points, 2 steps) to 18 s (11 atoms, 60 k-points, 8 steps) on 16 vCPUs (AMD EPYC), summing to 63 s.", "Our DFT code, r²SCAN+U single point with band energies, 3 runs (22 atoms, spin-polarised): from 8 s (24 k-points, bands at 10 k-points) to 35 s (144 k-points, bands at 78 k-points) on 16 vCPUs (AMD EPYC), summing to 65 s.", "Our DFT code, r²SCAN+U+SOC single point with band energies, 2 runs (22 atoms, 24 k-points): 25 s (bands at 10 k-points) and 35 s (with a search for the band edges over many further k-points) on 16 vCPUs (AMD EPYC).", "Together these used 69 vCPU-minutes."]}}